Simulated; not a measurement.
{"formula": "PdCu3", "space_group": "Pm-3m", "property": "phonon spectrum", "method": {"name": "harmonic phonons by finite displacements in r²SCAN", "program": "The DFT code for the forces and phonopy 4.13 for the interpolation, with our own scripts for the force constants and sums", "known_error": "In our tests on crystals that r²SCAN makes metals without moments, the entropy at 298 K was typically 2% from the measured one and at worst 13% too low (13 crystals), the highest optical frequency at Γ, without any longitudinal shift, typically 4% and at worst 14% (14), and the zone's boundary wasn't tested."}, "notes": ["The force constants are from frozen waves at 5 distinct wavevectors, on a superlattice that is at least 10 Å across.", "The electrons are smeared by 0.15 eV, which weakens any anomaly that comes from the Fermi surface.", "The sums over the modes are given whether or not the crystal survives to each temperature, and leave out anharmonicity, thermal expansion and the electrons' part.", "The k-points can move a metal's low modes far: in our tests a denser mesh raised one by half in one metal, and made a large imaginary one real in another.", "An instability that the Fermi surface causes between the calculated wavevectors could be missed, as could a weak one to a uniform strain.", "The Debye temperature is that of a Debye spectrum with the same mean frequency, and can lie far from the usual one, which rests on the sound waves.", "The dispersion's lines are in the reciprocal axes of the conventional cell, and run from Γ up to the wave that doubles the primitive cell. A point with * is interpolated, which is least sure for the lowest branches, and can make a real mode imaginary."], "structure": {"cell": {"a": 3.673}, "sites": [["Pd", "1a", 0, 0, 0], ["Cu", "3c", 0, 0.5, 0.5]], "relaxed_in": "r²SCAN", "starting_structure": "a measured one from the Crystallography Open Database"}, "values": {"has_imaginary_modes": false, "highest_frequency_cm-1": 257, "optical_frequencies_at_gamma_cm-1": [147, 147, 147, 179, 179, 179, 243, 243, 243], "frequencies_at_zone_boundary_cm-1": {"R": [85, 85, 85, 95, 95, 143, 143, 143, 207, 257, 257, 257], "M": [96, 102, 102, 142, 152, 162, 177, 185, 185, 218, 226, 226], "X": [108, 108, 119, 119, 144, 167, 181, 196, 198, 198, 217, 217]}, "dispersion_cm-1": {"(ζ, 0, 0)": {"ζ = 0": [0, 0, 0, 147, 147, 147, 179, 179, 179, 243, 243, 243], "ζ = 1/8*": [32, 32, 52, 147, 147, 147, 179, 180, 180, 239, 240, 240], "ζ = 1/4*": [62, 62, 100, 142, 142, 147, 180, 184, 184, 229, 233, 233], "ζ = 3/8*": [89, 89, 132, 132, 138, 149, 181, 192, 192, 211, 224, 224], "ζ = 1/2": [108, 108, 119, 119, 144, 167, 181, 196, 198, 198, 217, 217]}, "(ζ, ζ, 0)": {"ζ = 0": [0, 0, 0, 147, 147, 147, 179, 179, 179, 243, 243, 243], "ζ = 1/8*": [28, 45, 79, 143, 147, 150, 177, 180, 183, 235, 238, 239], "ζ = 1/4*": [57, 90, 130, 140, 147, 147, 170, 183, 196, 221, 224, 231], "ζ = 3/8*": [82, 113, 121, 128, 150, 159, 172, 184, 203, 209, 222, 227], "ζ = 1/2": [96, 102, 102, 142, 152, 162, 177, 185, 185, 218, 226, 226]}, "(ζ, ζ, ζ)": {"ζ = 0": [0, 0, 0, 147, 147, 147, 179, 179, 179, 243, 243, 243], "ζ = 1/8*": [41, 41, 100, 142, 142, 154, 174, 183, 183, 231, 237, 237], "ζ = 1/4": [74, 74, 125, 125, 160, 163, 172, 179, 179, 214, 236, 236], "ζ = 3/8*": [89, 89, 104, 104, 119, 149, 155, 155, 198, 242, 250, 250], "ζ = 1/2": [85, 85, 85, 95, 95, 143, 143, 143, 207, 257, 257, 257]}}, "density_of_states": {"bin_width_cm-1": 20, "percent_of_modes": [0, 0, 1, 3, 9, 10, 12, 12, 12, 13, 8, 15, 3]}, "mean_frequency_cm-1": 162, "mean_frequency_by_element_cm-1": {"Pd": 153, "Cu": 164}, "debye_temperature_of_the_mean_frequency_K": 310, "widest_gap_cm-1": 0, "zero_point_energy_meV_per_atom": 30.1, "vibrational_free_energy_meV_per_atom": {"50 K": 30, "100 K": 26, "200 K": 8, "298 K": -22, "600 K": -155, "1000 K": -392}, "vibrational_entropy_J_per_K_mol_atoms": {"50 K": 2.7, "100 K": 10.6, "200 K": 24.2, "298 K": 33.3, "600 K": 50.3, "1000 K": 62.9}, "isochoric_heat_capacity_J_per_K_mol_atoms": {"50 K": 6.6, "100 K": 16.1, "200 K": 22.1, "298 K": 23.6, "600 K": 24.6, "1000 K": 24.8}, "isochoric_specific_heat_at_298_K_J_per_g_K": 0.318, "mean_on_site_force_constant_N_per_m": {"Pd": 169, "Cu": 110}, "rms_displacement_along_one_axis_at_298_K_Å": {"Pd": 0.073, "Cu": 0.083}, "rms_displacement_along_one_axis_at_0_K_Å": {"Pd": 0.035, "Cu": 0.043}}, "measured": ["Measured on Cu3Pd (Fm-3m): Debye temperature 323 K (calorimetric, disordered).", "Measured on Cu3Pd (disordered fcc (A1), Fm-3m): Debye temperature 323 K (calorimetric)."], "ground_state": {"method": "r²SCAN", "program": "dft", "energy_above_hull_meV_per_atom": 0, "magnetic_order": "none"}, "notes_on_the_results": {"notes": ["The zone's boundary is listed only where a wave doubles the cell. The softest mode there has 65% of its kinetic energy on Pd and 35% on Cu. Pd moves furthest.", "The spectrum has no gap wider than 6 cm⁻¹."]}, "run_times": {"this_property": ["r²SCAN single point (4 atoms, 3,456 k-points): 14 s on 4 vCPUs (Intel Xeon).", "r²SCAN single point, 8 runs: from 38 s (4 atoms, 3,456 k-points) to 3.9 min (16 atoms, 864 k-points) on 16 vCPUs, summing to 15 min.", "phonopy, phonon spectrum and thermal properties from given force constants (4 atoms): 2 s on 4 vCPUs (AMD EPYC).", "phonopy, phonon density of states from given force constants (4 atoms): 2 s on 4 vCPUs (AMD EPYC).", "phonopy, phonon dispersion from given force constants (4 atoms): 2 s on 4 vCPUs (AMD EPYC).", "Together these used 4.0 vCPU-hours."]}}